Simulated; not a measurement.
{"formula": "C12H8CdN2O4S", "space_group": "P-42_1m", "property": "effective masses", "method": {"name": "r²SCAN+rVV10 without spin–orbit coupling or phonons, as the bare bands' conductivity masses, averaged over each edge's carriers at 300 K", "program": "The DFT code and BoltzTraP2 26.3.1"}, "notes": ["A carrier's mass is the harmonic mean over directions.", "The distance to the next band is the least at one k-point, among the states within 0.1 eV of the edge.", "A density-of-states mass gives the effective density of states at 300 K, and can lie under the conductivity mass where a band isn't parabolic.", "Values are capped at 50 mₑ. A heavier mass is only rough, and the interpolation's noise can make it far too light.", "The remaining notes are on the crystal's structure and ground state.", "The gap in r²SCAN+rVV10 is typically 20 to 30% too narrow, by our tests."], "caution": "Some of these results are doubtful; see the notes after them.", "values": {"electron_mass_mₑ": 17, "electron_masses_by_direction_mₑ": {"in the ab plane": 23, "along c": 12}, "electron_density_of_states_mass_mₑ": 13, "effective_density_of_conduction_states_at_300_K_per_cm3": 1.2e+21, "conduction_bottom_at": "A", "distance_to_the_next_conduction_band_eV": 0.0, "hole_mass_mₑ": 2.0, "hole_masses_by_direction_mₑ": {"in the ab plane": 1.4, "along c": "over 50"}, "hole_density_of_states_mass_mₑ": 3.9, "effective_density_of_valence_states_at_300_K_per_cm3": 1.9e+20, "valence_top_at": "A", "distance_to_the_next_valence_band_eV": 0.0}, "structure": {"cell": {"a": 6.857, "c": 14.312}, "sites": [["N", "2c", 0, 0.5, 0.1275], ["N", "2c", 0, 0.5, 0.7987], ["H", "4e", 0.2128, 0.7128, 0.1341], ["H", "4e", 0.2116, 0.7116, 0.7937], ["H", "4e", 0.2222, 0.7222, 0.3075], ["H", "4e", 0.222, 0.722, 0.6183], ["Cd", "2c", 0, 0.5, 0.966], ["C", "2c", 0, 0.5, 0.322], ["C", "2c", 0, 0.5, 0.4208], ["C", "2c", 0, 0.5, 0.5055], ["C", "2c", 0, 0.5, 0.6042], ["C", "4e", 0.1191, 0.6191, 0.175], ["C", "4e", 0.1189, 0.6189, 0.7514], ["C", "4e", 0.124, 0.624, 0.2716], ["C", "4e", 0.1241, 0.6241, 0.6546], ["O", "8f", 0.0168, 0.8268, 0.9387], ["S", "2a", 0, 0, 0]], "relaxed_in": "r²SCAN+rVV10", "starting_structure": "a measured one from the Crystallography Open Database"}, "ground_state": {"method": "r²SCAN+rVV10", "program": "dft", "energy_above_hull_meV_per_atom": 310, "magnetic_order": "none"}, "notes_on_the_results": {"notes": ["Two bands meet at the conduction bottom.", "Holes, whose edge lies at A: 1.35 mₑ in the ab plane and over 9600 along c, with a harmonic mean of 2.02. Their density-of-states mass, with all bands and valleys, is 3.88 mₑ. Two bands meet at the edge."], "on_the_method": {"known_error": "We have no test on bands as narrow as its electrons', whose masses depend strongly on the functional, and whose real carriers often hop as small polarons, while in our tests the holes' masses of nine semiconductors were 13% off HSE06's."}}, "run_times": {"this_property": ["r²SCAN+rVV10 single point with band energies, 6 runs (56 atoms, 16 k-points): from 11 s (bands at 1 k-point) to 3.3 min (bands at 320 k-points) on 16 vCPUs (AMD EPYC), summing to 8.4 min.", "BoltzTraP2, band interpolation and Boltzmann transport (56 atoms, 8 bands, 166 irreducible k-points): 2 s on 4 vCPUs (Intel Xeon).", "Together these used 2.3 vCPU-hours."]}}